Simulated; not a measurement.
{"formula": "Ag2In", "space_group": "C2/c", "property": "orbital make-up of the electronic states", "method": {"name": "r²SCAN, with Löwdin's projections of the states", "program": "our DFT code", "known_error": "In our tests on 61 crystals, our DFT code and VASP agreed within 0.05 eV on a centre and 1 point on a share nine times in ten, but another choice of orbitals often changes a share by 10 to 60% of itself, and typically moves a centre by 0.1 eV, or by 0.3 for an early metal's d and 0.7 for a metal's p."}, "notes": ["Our DFT code projects the states on free atoms' orbitals, made orthogonal by Löwdin's method, and our own script averages over energy, so counts and shares are approximate.", "A shell's centre is the mean energy of the middle 80% of its filled states, over all its element's atoms, and its marks are the means around their 10% and 90% points. Its count includes its share of the bonds, so a formally empty shell has one too.", "Energies are from the Fermi level, and states are counted down to −12 eV, or −17 for In 5s and In 5p. A shell may have gaps between its marks, so its centre is a mean and needn't be a level. Weight in a distant band can pull a mark far out, and the centre too.", "Densities of states are of both spins, and are converged to about 5%, except beside narrow peaks and in dips. Those at the Fermi level are averaged over about 0.1 eV, so beside a steep edge they take in its tail.", "The rest of the states lies in shells that aren't named, such as most elements' outer s, or in no orbital, as between the atoms. Most metals' empty p shells aren't projected on, so their neighbours' counts and shares take in part of that weight.", "These states are calculated without spin–orbit coupling, which would split In 5p."], "values": {"filled_shells": {"Ag 4d": {"electrons_per_atom": 9.8, "centre_eV": -5.13, "lower_mark_eV": -6.1, "upper_mark_eV": -4.0}, "In 5s": {"electrons_per_atom": 1.3, "centre_eV": -5.88, "lower_mark_eV": -8.6, "upper_mark_eV": -1.2}, "In 5p": {"electrons_per_atom": 2.5, "centre_eV": -3.43, "lower_mark_eV": -7.0, "upper_mark_eV": -0.6}}, "states_at_the_fermi_level_per_eV_per_atom": 0.29, "mean_states_per_eV_per_atom_in_ranges_from_the_fermi_level": {"−1.5 to 0 eV": 0.3, "−0.3 to 0 eV": 0.3, "0 to 0.3 eV": 0.27, "0 to 1.5 eV": 0.25}, "shares_at_the_fermi_level_percent": {"In 5p": 50, "In 5s": 13, "Ag 4d": 11, "the rest": 26}, "states_at_the_fermi_level_per_eV_per_atom_of_its_element": {"Ag 4d": 0.049, "In 5s": 0.11, "In 5p": 0.43}}, "structure": {"cell": {"a": 8.933, "b": 5.208, "c": 5.781, "beta": 122.53}, "sites": [["Ag", "8f", 0.1665, 0.086, 0.2553], ["In", "4e", 0, 0.5983, 0.25]], "relaxed_in": "r²SCAN", "starting_structure": "a calculated one, made by putting other elements into a structure from the Materials Project or the Crystallography Open Database and relaxing it with the learned potential PET-OMat"}, "ground_state": {"method": "r²SCAN", "program": "our DFT code", "energy_above_hull_meV_per_atom": 12, "magnetic_order": "none"}, "notes_on_the_results": {"notes": ["Within 1.5 eV of the Fermi level the density of states, per eV and atom and averaged over about 0.1 eV, is highest (0.31) at −0.95 eV. Within 1.5 eV of the Fermi level it is lowest (0.23) at +0.75 eV."]}, "run_times": {"this_property": ["Our DFT code, r²SCAN single point with density of states (6 atoms, 9×9×9 k-mesh, 17×17×17 k-mesh for the density of states): 30 s on 16 vCPUs (AMD EPYC)."]}}